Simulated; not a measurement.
{"formula": "RbLaTiO4", "space_group": "P4/nmm", "property": "spin–orbit splittings at the band edges", "method": {"name": "r²SCAN with spin–orbit coupling", "program": "dft", "known_error": "In our tests on 11 semiconductors with no atom heavier than tellurium, r²SCAN's split-off energies were typically 5% under the measured ones (in Carrier and Wei, arXiv:cond-mat/0403409), while its gaps are usually too narrow, and its spin splittings have had only one test against measurement (Sakano et al., arXiv:1205.3005)."}, "notes": ["The bands, and so the gap, were made self-consistent with spin–orbit coupling, with no atom moved.", "The crystal has an inversion, which with time reversal keeps every level twofold, so no band's spins are split.", "Coordinates of k are in the reciprocal axes of the conventional cell.", "The remaining notes are on the crystal's structure and ground state.", "The gap in r²SCAN is typically 20 to 30% too narrow, by our tests."], "structure": {"origin_choice": 2, "cell": {"a": 3.877, "c": 13.817}, "sites": [["Rb", "2c", 0.25, 0.25, 0.0942], ["La", "2c", 0.25, 0.25, 0.3978], ["Ti", "2c", 0.25, 0.25, 0.748], ["O", "2c", 0.25, 0.25, 0.5673], ["O", "2c", 0.25, 0.25, 0.8739], ["O", "4f", 0.75, 0.25, 0.2801]], "relaxed_in": "r²SCAN", "starting_structure": "a calculated one, made by putting other elements into a structure from the Materials Project or the Crystallography Open Database and relaxing it with the learned potential PET-OMat"}, "values": {"r²SCAN_gap_without_the_coupling_eV": 2.85, "r²SCAN_gap_with_the_coupling_eV": 2.84, "valence_top_at": "near k = (0.19, 0.19, 0)", "conduction_bottom_at": "Γ", "valence_spin_splitting_meV": 0, "valence_spin_splitting_coefficient_α_eV_Å": 0, "conduction_spin_splitting_meV": 0, "conduction_spin_splitting_coefficient_α_eV_Å": 0}, "ground_state": {"method": "r²SCAN", "program": "dft", "energy_above_hull_meV_per_atom": 0, "magnetic_order": "none"}, "notes_on_the_results": {"notes": ["Without the coupling, neither edge is a threefold level that lies clear of the other bands, so no split-off energy is given."]}, "run_times": {"this_property": ["r²SCAN+SOC single point with band energies (14 atoms, 50 k-points, with a search for the band edges over many further k-points): 10 s on 16 vCPUs (AMD EPYC)."]}}